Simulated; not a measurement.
{"formula": "Zr2Co2Sn", "space_group": "Cmmm", "property": "magnetic ground state among collinear orders", "method": {"name": "r²SCAN", "program": "dft", "known_error": "On metals of V to Ni other than oxides and halides in our tests, it told rightly whether a magnet has a net moment or is an antiferromagnet in 82 of 96, made strong magnets' net moments 14% too large on average, and gave moments to 13 of 22 that have no magnetic order. Its competing phases and elements may have used any of our builds. Put on one zero, their energies agreed within 0.13 meV per atom in nine of ten, but about one magnetic run in fifty ended in another state."}, "notes": ["The moments are spins alone, and a site's is that within a sphere whose radius is about 0.4 of its atom's shortest bond.", "The values with spin–orbit coupling rest on a further run, with no atom moved and the spins started along c. All the others leave it out.", "r²SCAN puts the magnetic metals Cr, Fe and Co too low in energy beside many of their compounds, so one that has been made can seem unstable, most of all where that element is among its competing phases.", "Plain r²SCAN's moments in the antiferromagnetic metals that we tested were about right where the measured ones are large, but 1 to 2 μB too high where those are about 2 μB or less. Plain r²SCAN also gives moments, small or large, to many metals that have no magnetic order."], "caution": "Some of these results are doubtful; see the notes after them.", "values": {"magnetic_order": "antiferromagnetic", "kind_of_order_is_decided_in_this_method": true, "net_moment_μB_per_formula_unit": 0.0, "site_moments_μB": {"Co": [1.22, -1.22]}, "with_spin_orbit": {"sizes_of_spin_moments_μB": {"Co": 1.22}}, "without_it_on_the_same_k_points": {"sizes_of_spin_moments_μB": {"Co": 1.22}}, "list_of_orders": [{"order": "the ground state's order (spins opposed in half of the Co–Co pairs at 2.41 Å, none at 3.34 Å and all at 5.28 Å)", "energy_meV_per_magnetic_atom": -15.3}, {"order": "spins opposed in half of the Co–Co pairs at 2.41 Å, none at 3.34 Å and none at 5.28 Å", "energy_meV_per_magnetic_atom": -6.8}, {"order": "parallel spins", "energy_meV_per_magnetic_atom": 0}, {"order": "spins opposed in none of the Co–Co pairs at 2.41 Å, none at 3.34 Å and all at 5.28 Å", "energy_meV_per_magnetic_atom": 6.2}, {"order": "spins opposed in all of the Co–Co pairs at 2.41 Å, none at 3.34 Å and none at 5.28 Å", "energy_meV_per_magnetic_atom": 71}]}, "structure": {"cell": {"a": 4.014, "b": 13.277, "c": 3.32}, "sites": [["Zr", "4i", 0, 0.1394, 0], ["Co", "4j", 0, 0.3011, 0.5], ["Sn", "2c", 0.5, 0, 0.5]], "relaxed_in": "r²SCAN", "starting_structure": "a calculated one from the Alexandria database"}, "ground_state": {"method": "r²SCAN", "program": "dft", "energy_above_hull_meV_per_atom": 48}, "notes_on_the_results": {"notes": ["By their coarse meshes of k-points, the list's energies can be several meV off.", "Another structure of this formula, one built by analogy in space group P4/mbm, lies 28 meV per atom below the crystal.", "Spins are opposed in half of the Co–Co pairs at 2.42 Å and in none at 3.32 Å. The spins form (110) layers 1.5 to 2.3 Å apart, two up and two down.", "This is the lowest state found from 13 collinear starts. The list's distances and energies, per Co, are from rougher runs with fewer k-points, on the structure relaxed from parallel spins. With the two compared states relaxed and with the full k-points, this state lies 22 meV per Co below parallel spins. The list leaves out further states, from +34 up.", "By our own fit to the orders' energies, the couplings compete. So a non-collinear order, which this search leaves out, may be lower.", "In its magnetic order, a distortion strains the crystal by up to 0.6% and shifts atoms by up to 0.03 Å, which is averaged out in the structure that is given."]}}